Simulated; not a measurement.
{"formula": "Mn2CrGe", "space_group": "F-43m", "property": "Bader charges", "method": {"name": "r²SCAN, with Bader's analysis of the density", "program": "our DFT code", "known_error": "In our tests on over 100 crystals, our DFT code's and VASP's mean charges of an element differed by 0.01 e in the median, and by about 0.3 e at most, in perchlorates, where our DFT code's match a calculation with all the electrons."}, "notes": ["Sites are numbered by element in the order of the structure's list, and are given only where an element's atoms differ by 0.05 e or more.", "A Bader charge is not an oxidation state: in a salt it's usually smaller, and in an alloy it also counts how the atoms share the space.", "Our own script averages the atoms' charges, and gives any maximum of the density on a bond between two like atoms of a non-metal or metalloid to those atoms.", "Electrons between the atoms, as in an electride, count as an atom's unless the density has a maximum there.", "The remaining notes are on the crystal's structure and ground state.", "r²SCAN puts the magnetic metals Cr, Fe and Co too low in energy beside many of their compounds, so one that has been made can seem unstable, most of all where that element is among its competing phases.", "r²SCAN can give a metal moments that are too large, or that the real one lacks, and can choose the wrong order.", "r²SCAN's large moments on Mn made several metals' volumes over 5% too large in our tests."], "values": {"mean_charges_e": {"Mn": 0.29, "Cr": 0.44, "Ge": -1.03}, "charges_of_unlike_sites_e": {"Mn1": 0.49, "Mn2": 0.1}, "mean_basin_volumes_Å3": {"Mn": 13.2, "Cr": 12.7, "Ge": 19.4}}, "structure": {"cell": {"a": 6.16}, "sites": [["Mn", "4a", 0, 0, 0], ["Mn", "4c", 0.25, 0.25, 0.25], ["Cr", "4b", 0.5, 0.5, 0.5], ["Ge", "4d", 0.75, 0.75, 0.75]], "relaxed_in": "r²SCAN", "starting_structure": "a calculated one from the Alexandria database"}, "ground_state": {"method": "r²SCAN", "program": "our DFT code", "energy_above_hull_meV_per_atom": 85, "magnetic_order": "ferrimagnetic"}, "notes_on_the_results": {"notes": ["The remaining notes are on the crystal's structure and ground state.", "Another structure of this formula, one built by analogy with a form of Mn₂VGe, in space group Fm-3m, lies 17 meV per atom below the crystal."]}, "run_times": {"this_property": ["Our DFT code, r²SCAN single point with Bader charges (4 atoms, 15×15×15 k-mesh, spin-polarised): 43 s on 4 vCPUs (AMD EPYC)."]}}